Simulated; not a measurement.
{"formula": "EuBr2F", "space_group": "P6_3/mmc", "property": "one free layer's structure and bands, and the energy to peel it off the crystal", "method": {"name": "r²SCAN+rVV10", "program": "dft", "known_error": "Layers with moments or a Hubbard U are all but untested against measurement, and in our tests of r²SCAN+rVV10 on others its exfoliation energies lay within the wide scatter of measurements for three crystals and 35% under the one measurement for a fourth, and of gapless layers only graphene has been compared, whose work function it put 0.3 eV too low."}, "notes": ["The layer's values leave out spin–orbit coupling.", "The free layer keeps the order of spins that it has within the crystal, and no other was tried.", "Without a Hubbard U, r²SCAN can turn an insulating oxide or halide with moments into a metal, so the real layer may have a gap.", "With f moments and little or no gap, the free layer can settle with other f orbitals filled than the crystal has, which isn't checked directly, and which probably made an exfoliation energy about 75% too large in one test.", "The crystal's spins or orbitals distort it. The bulk structure given here averages that out, but the layer keeps it, and its strain and contacts are counted from the distorted crystal.", "The shortest contact between the crystal's layers is Br–Br.", "The layer was relaxed with about 14 Å of vacuum between its images, keeping its symmetry, and wasn't tested for distortions or unstable vibrations. Its cell is converged to about 0.3% by its stress, with any steps made between relaxations in fixed cells.", "The space group and the ground state are the bulk crystal's, as are the sizes of the errors in the later notes, though their warnings about the method hold for the layer too.", "The remaining notes are on the crystal's structure and ground state.", "r²SCAN can make the volume of a compound of divalent Eu 5% too small. It also binds trivalent Eu too weakly, by about 0.6 eV for each Eu atom beyond its usual error, in our test against measurement."], "caution": "Some of these results are doubtful; see the notes after them.", "values": {"exfoliation_energy_meV_per_Å2": 13.7, "exfoliation_energy_meV_per_atom": 49, "layer_band_gap_eV": 0.0, "layer_states_at_fermi_level_per_eV_per_atom": 0.85, "layer_work_function_eV": 7.9, "layer_magnetic_order": "ferromagnetic", "layer_net_moment_μB_per_formula_unit": 6.0, "layer_thickness_between_outermost_nuclei_Å": 3.98, "layer_strain_when_freed_percent": {"least": -0.5, "greatest": -0.4}, "layer_spacing_in_the_crystal_Å": 6.89, "shortest_contact_between_layers_Å": 3.73}, "structure": {"free_layer": {"layer_group_in_its_standard_setting": "cm2m", "cell": {"a": 4.026, "b": 4.039, "gamma": 119.89}, "columns": ["element", "x", "y", "height_Å", "moment_within_its_sphere_μB"], "atoms": [["Eu", 0.1681, 0.3362, 0.0, 6.09], ["Br", 0.4966, 0.9932, -1.992, -0.12], ["Br", 0.4966, 0.9932, 1.992, -0.12], ["F", 0.8328, 0.6656, 0.0, -0.03]], "relaxed_in": "r²SCAN+rVV10"}, "bulk_crystal": {"cell": {"a": 4.053, "c": 13.776}, "sites": [["Eu", "2b", 0, 0, 0.25], ["Br", "4f", "1/3", "2/3", 0.607], ["F", "2c", "1/3", "2/3", 0.25]], "relaxed_in": "r²SCAN+rVV10", "starting_structure": "a calculated one, made by putting other elements into a structure from the Materials Project or the Crystallography Open Database and relaxing it with the learned potential PET-OMat"}}, "ground_state": {"method": "r²SCAN+rVV10", "program": "dft", "energy_above_hull_meV_per_atom": 41, "magnetic_order": "ferromagnetic", "kind_of_order_is_decided_in_this_method": false}, "notes_on_the_results": {"notes": ["Those differ slightly, which adds to the error of any difference between the runs, and can by itself fail a check.", "The remaining notes are on the crystal's structure and ground state.", "Its Eu has a moment of about 6 μB, which marks it as trivalent, or nearly so. The real trivalent ion has no moment in its ground state, since its orbital moment, which is left out here, cancels its spin. r²SCAN+rVV10 also puts its one empty majority-spin 4f level at or just above the Fermi level, which closes any real gap or makes it far too narrow.", "The magnetic order is undecided, since an order that lay near or below parallel spins in rougher runs has no final run on this structure.", "A distortion to a lower symmetry strains the crystal by up to 0.3% and shifts atoms by up to 0.05 Å, which is averaged out in the structure that is given.", "r²SCAN puts europium's filled 4f states too high, which often closes a gap, and then makes its magnetic order unreliable. In that functional the crystal's electrons nearly fill whole bands, so the real one may well be a semiconductor.", "r²SCAN+rVV10 can choose the wrong magnetic order in a metal."]}, "run_times": {"this_property": ["r²SCAN+rVV10 single point, 6 runs (spin-polarised): from 27 s (16 atoms, 56 k-points, cell with vacuum) to 5.1 min (32 atoms, 280 k-points) on 16 vCPUs, summing to 16 min.", "r²SCAN+rVV10 single point (4 atoms, 196 k-points, spin-polarised, cell with vacuum): 25 s on 4 vCPUs (AMD EPYC).", "r²SCAN+rVV10 relaxation in a fixed cell, 3 runs (16 atoms, 56 k-points, spin-polarised, cell with vacuum): from 35 s (5 steps) to 58 s (4 steps) on 16 vCPUs, summing to 2.4 min.", "r²SCAN+rVV10 relaxation in a fixed cell (16 atoms, 56 k-points, spin-polarised, cell with vacuum, 4 steps): 4.0 min on 16 vCPUs (AMD EPYC).", "r²SCAN+rVV10 single point with band energies (4 atoms, 196 k-points, bands at 187 k-points, spin-polarised, cell with vacuum): 18 s on 16 vCPUs (AMD EPYC).", "r²SCAN+rVV10 single point with band energies (4 atoms, 196 k-points, bands at 24 k-points, spin-polarised, cell with vacuum): 55 s on 4 vCPUs (Intel Xeon).", "Together these used 6.0 vCPU-hours."]}}